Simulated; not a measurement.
{"formula": "Ge2VF8", "space_group": "P-1", "property": "electric field gradients and quadrupole couplings", "method": {"name": "r²SCAN+U+rVV10 (U = 1 eV on V)", "program": "dft", "known_error": "In our tests on 74 crystals, none a known magnet or with a U, 83 quadrupole couplings lay typically 10% from the measured ones, but small ones can be far off, and in four salts with nearly degenerate d orbitals Fe's Mössbauer splittings were mostly 1.6 to 3 times too large."}, "notes": ["The gradients are for atoms at rest. Vzz is the tensor's principal value of largest size. A coupling is the size of eQVzz/h, for the isotope's tabulated quadrupole moment Q (Stone, IAEA, INDC(NDS)-0833, 2021). A site's number counts its element's sites in the structure's order.", "The gradients are those of the magnetic state, whose order, uneven filling of the orbitals or slight distortion can give a site a gradient or an asymmetry that the structure's symmetry forbids. Where it makes a site's atoms differ, the largest is given. An NQR line leaves out the hyperfine field of that order, which would split it.", "The remaining notes are on the crystal's structure and ground state.", "In our tests on five chlorides and bromides, the gap in r²SCAN with a U was up to 1.5 eV too narrow. We have tested no fluoride, whose gap may be several eV too narrow.", "r²SCAN+U+rVV10 can choose the wrong magnetic order, or give one to a crystal that really has none.", "A U can give moments to a compound with one d electron that really has none, as it does the metal SrVO₃, and VO₂, whose ions really pair."], "caution": "The crystal's structure or ground state is in some doubt; see the notes after the results.", "values": {"sites": {"Ge": {"Vzz_1e21_V_per_m2": -20.6, "asymmetry": 0.3, "isotope": "73Ge", "quadrupole_coupling_size_MHz": 97.5, "highest_NQR_line_MHz": 16.1}, "V": {"Vzz_1e21_V_per_m2": -0.98, "asymmetry": 0.67, "Vzz_axis": "at 68° to its shortest bond (to F)", "isotope": "51V", "quadrupole_coupling_size_MHz": 1.24, "highest_NQR_line_MHz": 0.253}, "F1": {"Vzz_1e21_V_per_m2": 3.49, "asymmetry": 0.2}, "F2": {"Vzz_1e21_V_per_m2": 12.0, "asymmetry": 0.43}, "F3": {"Vzz_1e21_V_per_m2": 10.4, "asymmetry": 0.58}, "F4": {"Vzz_1e21_V_per_m2": 10.3, "asymmetry": 0.29}}}, "structure": {"cell": {"a": 4.808, "b": 5.284, "c": 7.198, "alpha": 109.69, "beta": 104.24, "gamma": 97.15}, "sites": [["Ge", "2i", 0.228, 0.6832, 0.3668], ["V", "1a", 0, 0, 0], ["F", "2i", 0.1865, 0.9331, 0.8144], ["F", "2i", 0.2243, 0.7986, 0.1329], ["F", "2i", 0.2871, 0.335, 0.1695], ["F", "2i", 0.3755, 0.2146, 0.5376]], "relaxed_in": "r²SCAN+U+rVV10 (U = 1 eV on V)", "starting_structure": "a calculated one from the Alexandria database"}, "ground_state": {"method": "r²SCAN+U+rVV10", "program": "dft", "energy_above_hull_meV_per_atom": 121, "magnetic_order": "antiferromagnetic", "kind_of_order_is_decided_in_this_method": false}, "notes_on_the_results": {"notes": ["By Löwdin's projections, V's d orbitals hold 2.93 electrons, and dxy + dx²−y² − (dxz + dyz)/2 − dz² is −0.18, with z along the axis of Vzz. These counts move charge from anions to cations, so they compare only between sites with like neighbours, and to about 0.03 electron. A positive imbalance makes Vzz more positive, but uneven p orbitals, which aren't counted, often outweigh it.", "The remaining notes are on the crystal's structure and ground state.", "The crystal's relaxation began in space group C2/m with 11 atoms in the primitive cell, and didn't keep that symmetry.", "The magnetic order is undecided, since the lowest states are too close to rank with confidence.", "The electrons with a U may settle in several states, and this is the lowest that a search found in this cell."]}, "run_times": {"this_property": ["r²SCAN+U+rVV10 single point with electric field gradients (22 atoms, 140 k-points, spin-polarised): 23 s on 16 vCPUs (AMD EPYC).", "r²SCAN+U+rVV10 single point (22 atoms, 140 k-points, spin-polarised): 76 s on 16 vCPUs (AMD EPYC).", "Together these used 26 vCPU-minutes."]}}